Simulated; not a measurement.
{"formula": "Sc2Mn3Ru", "space_group": "C2/m", "property": "plasma frequency and Fermi velocity", "method": {"name": "r²SCAN", "program": "Our DFT code and BoltzTraP2 26.3.1", "known_error": "In our tests on 28 metals, its plasma frequencies missed the measured ones by 13% in the median and were mostly too high, most of all in the magnets Fe and FeSn, at 1.7 and 2.6 times the measured."}, "notes": ["BoltzTraP2 interpolated the bands from 1550 irreducible k-points. The sums over the Fermi surface are at 300 K, without spin–orbit coupling. The plasma frequency is Drude's, unscreened. All electrons are taken to have one mean free path λ, which isn't calculated. Correlations that make electrons heavier are left out.", "These are the figures of the magnetic order that is given, and can change much with that order.", "The remaining notes are on the crystal's structure and ground state.", "r²SCAN can give a metal moments that are too large, or that the real one lacks, and can choose the wrong order.", "r²SCAN's large moments on Mn made several metals' volumes over 5% too large in our tests."], "values": {"plasma_frequency_eV": 3.06, "rms_fermi_velocity_1e5_m_per_s": 3.05, "resistivity_times_mean_free_path_1e-16_ohm_m2": 17.7, "lowest_plasma_frequency_eV": 2.82, "highest_plasma_frequency_eV": 3.39, "resistivity_times_mean_free_path_along_best_axis_1e-16_ohm_m2": 13.6, "resistivity_times_mean_free_path_along_worst_axis_1e-16_ohm_m2": 21.0, "spin_polarisation_of_current_percent": 19}, "structure": {"cell": {"a": 8.57, "b": 5.281, "c": 5.224, "beta": 124.06}, "sites": [["Sc", "4i", 0.3722, 0, 0.6222], ["Mn", "2a", 0, 0, 0], ["Mn", "4e", 0.25, 0.25, 0], ["Ru", "2c", 0, 0, 0.5]], "relaxed_in": "r²SCAN", "starting_structure": "a calculated one from the Alexandria database"}, "ground_state": {"method": "r²SCAN", "program": "our DFT code", "energy_above_hull_meV_per_atom": 3, "magnetic_order": "ferrimagnetic"}, "repeats": [{"of": "a sum over the Fermi surface", "report": ["Fermi surface at 300 K, on the structure that our DFT code relaxed, by BoltzTraP2 on VASP's bands in r²SCAN without spin–orbit coupling.", "The plasma frequency is 3.41 eV along [10−1], 2.95 at 21° from the normal to the ab plane and 2.84 along b, with a root mean square of 3.08. The root-mean-square velocity is 3.07 × 10⁵ m/s.", "With one mean free path for all electrons, the resistivity times that path is 13.5 × 10⁻¹⁶ Ω m² at 14° from [10−1], 20.6 at 17° from [101] and 20.9 along b, with a harmonic mean of 17.6.", "The mean plasma frequency is 2.37 eV for the majority spin and 1.96 eV for the minority spin, which add in squares. In this sum the two have 0.25 and 0.37 states per eV and atom, with root-mean-square velocities of 3.72 and 2.53 × 10⁵ m/s. With one relaxation time, the current's spin polarisation is 19%, in favour of the majority spin.", "Each run chooses its own uniform k-mesh, which here has 16,250 points, so part of any difference from another run may be the mesh's."], "run_times": {"this_calculation": ["BoltzTraP2, band interpolation and Boltzmann transport, 3 runs (6 atoms): from 6 s (14 bands, 595 irreducible k-points) to 18 s (14 bands, 1,550 irreducible k-points) on 4 vCPUs (AMD EPYC), summing to 31 s.", "BoltzTraP2, band interpolation and Boltzmann transport (6 atoms, 14 bands, 4,238 irreducible k-points): 54 s on 32 vCPUs (AMD EPYC)."]}}], "notes_on_the_results": {"notes": ["The plasma frequency is 3.39 eV along [10−1], 2.92 at 21° from the normal to the ab plane and 2.82 along b, with a root mean square of 3.06.", "The resistivity times λ is 13.6 × 10⁻¹⁶ Ω m² at 14° from [10−1], 20.7 at 18° from [101] and 21.0 along b, with a harmonic mean of 17.7.", "The mean plasma frequency is 2.36 eV for the majority spin and 1.94 eV for the minority spin, which add in squares. In these sums the two spins have 0.25 and 0.38 states per eV and atom, with root-mean-square velocities of 3.70 and 2.51 × 10⁵ m/s. With one relaxation time, the current's spin polarisation is 19%, in favour of the majority spin."]}, "run_times": {"this_property": ["Our DFT code, r²SCAN single point with band energies, 6 runs (6 atoms, 10×10×10 k-mesh, spin-polarised): from 20 s (bands at 205 k-points) to 31 s (bands at 775 k-points) on 16 vCPUs (AMD EPYC), summing to 2.6 min.", "BoltzTraP2, band interpolation and Boltzmann transport, 3 runs (6 atoms): from 6 s (13 bands, 205 irreducible k-points) to 14 s (14 bands, 1,550 irreducible k-points) on 4 vCPUs (AMD EPYC), summing to 28 s.", "Together these used 44 vCPU-minutes."]}}